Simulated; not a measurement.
{"formula": "K2Pb2Ge2O7", "space_group": "P-3", "property": "electric field gradients and quadrupole couplings", "method": {"name": "r²SCAN", "program": "dft", "known_error": "In our tests on 74 crystals, 83 quadrupole couplings of various elements lay typically 10% from the measured ones, and within 25% four times in five, though small ones can be far off."}, "notes": ["The gradients are for atoms at rest. Vzz is the tensor's principal value of largest size. A coupling is the size of eQVzz/h, for the isotope's tabulated quadrupole moment Q (Stone, IAEA, INDC(NDS)-0833, 2021). A site's number counts its element's sites in the structure's order.", "Spin–orbit coupling is left out, which can move the gradients at and beside Pb. In our tests it moved some heavy elements' by next to nothing, and Bi's in Bi₂Se₃ by over half.", "We haven't compared a gradient at Pb with measurement, so the known error doesn't cover it.", "The remaining notes are on the crystal's structure and ground state.", "The gap in r²SCAN is typically 20 to 30% too narrow, by our tests."], "values": {"sites": {"K": {"Vzz_1e21_V_per_m2": 0.43, "asymmetry": 0.0, "Vzz_axis": "along c", "isotope": "39K", "quadrupole_coupling_size_MHz": 0.626, "highest_NQR_line_MHz": 0.313}, "Pb": {"Vzz_1e21_V_per_m2": -37.7, "asymmetry": 0.0}, "Ge": {"Vzz_1e21_V_per_m2": 9.5, "asymmetry": 0.0, "isotope": "73Ge", "quadrupole_coupling_size_MHz": 45.0, "highest_NQR_line_MHz": 7.5}, "O1": {"Vzz_1e21_V_per_m2": 13.1, "asymmetry": 0.0, "isotope": "17O", "quadrupole_coupling_size_MHz": 8.12, "highest_NQR_line_MHz": 2.43}, "O2": {"Vzz_1e21_V_per_m2": 8.84, "asymmetry": 0.56, "isotope": "17O", "quadrupole_coupling_size_MHz": 5.47, "highest_NQR_line_MHz": 1.56}}}, "structure": {"cell": {"a": 5.786, "c": 7.911}, "sites": [["K", "2d", "1/3", "2/3", 0.4241], ["Pb", "2d", "1/3", "2/3", 0.8816], ["Ge", "2c", 0, 0, 0.2255], ["O", "1a", 0, 0, 0], ["O", "6g", 0.1156, 0.3274, 0.708]], "relaxed_in": "r²SCAN", "starting_structure": "a calculated one from the Materials Project"}, "ground_state": {"method": "r²SCAN", "program": "dft", "energy_above_hull_meV_per_atom": 0, "magnetic_order": "none"}, "run_times": {"this_property": ["r²SCAN single point with electric field gradients (13 atoms, 192 k-points): 15 s on 4 vCPUs (AMD EPYC)."]}}